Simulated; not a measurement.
{"formula": "Sr5Ga2F16", "space_group": "Ccce", "property": "relaxed structure and formation energy", "method": {"name": "r²SCAN", "program": "dft", "known_error": "On oxides and halides in our tests, it missed measured formation enthalpies by 0.07 eV per atom and volumes by 1% on average. Its competing phases and elements may have used any of our builds. Put on one zero, their energies agreed within 0.13 meV per atom in nine of ten, but about one magnetic run in fifty ended in another state."}, "notes": ["A learned potential took the relaxation's first steps, and DFT finished it. No distortion of lower symmetry was looked for, except any that an order of spins or orbitals brings, so the crystal may be unstable against one.", "The hull is built from a list of measured and predicted phases of these elements, in the same method. Most of those were relaxed by a learned potential and then loosely by DFT, which in a few left the potential's cell as it was.", "A label such as Sr1 counts that element's sites, in the structure's order.", "The formation energy is relative to fcc Sr (ferromagnetic in r²SCAN, unlike the real metal; the moments lower that metal by about 8 meV per Sr atom), α-Ga and F₂ molecules.", "Our list of phases has no other structure of this formula, so none was compared.", "The gap of a halide in r²SCAN is typically 25 to 35% too narrow, by our tests."], "values": {"formation_energy_eV_per_atom": -3.792, "energy_above_hull_meV_per_atom": 4, "cohesive_energy_eV_per_atom": 5.04, "band_gap_eV": 7.35, "gap_is_direct": true, "least_direct_gap_eV": 7.35, "density_g_per_cm3": 4.33, "volume_Å3_per_atom": 14.7, "magnetic_order": "none", "dimensions_of_bonding": 3, "is_polar": false, "nearest_neighbours_Å": {"Ga–F": 1.87, "Sr–F": 2.43}, "neighbours": {"Sr1, Sr2 and Sr3": "8 F at 2.43 to 2.64 Å [more F from 3.32 Å]", "Ga": "6 F (2 at 1.87, 2 at 1.89 and 2 at 1.91 Å) [GaF₆ octahedron, angles 85 to 94°]", "F1, F2 and F3": "1 Ga at 1.87 to 1.91 Å and 2 Sr at 2.43 to 2.58 Å", "F4": "4 Sr at 2.48 to 2.64 Å"}, "shortest_distances_of_other_pairs_Å": {"Sr–Ga": 3.56, "Sr–Sr": 3.87}, "lowest_mixture_of_other_formulas": [{"formula": "SrGaF5", "space_group": "P2_1/c", "share_of_atoms": 0.609, "formation_energy_eV_per_atom": -3.512, "structure_is_by_analogy": true}, {"formula": "SrF2", "space_group": "Fm-3m", "share_of_atoms": 0.391, "formation_energy_eV_per_atom": -4.24, "structure_is_from": "the Materials Project"}], "energy_above_that_mixture_meV_per_atom": 4}, "structure": {"origin_choice": 2, "cell": {"a": 7.525, "b": 12.625, "c": 14.233}, "sites": [["Sr", "4a", 0, 0.25, 0.25], ["Sr", "8g", 0, 0.25, 0.5335], ["Sr", "8h", 0.25, 0, 0.118], ["Ga", "8h", 0.25, 0, 0.3678], ["F", "16i", 0.0428, 0.0871, 0.8694], ["F", "16i", 0.1405, 0.0816, 0.4625], ["F", "16i", 0.167, 0.0872, 0.2715], ["F", "16i", 0.1894, 0.198, 0.1011]], "relaxed_in": "r²SCAN", "before_relaxation": {"source": "a guess, made by putting other elements into another crystal's structure, and relaxing or resizing it with learned potentials", "space_group": "Ccce", "origin_choice": 2, "cell": {"a": 7.573, "b": 12.616, "c": 14.317}, "sites": [["Sr", "4a", 0, 0.25, 0.25], ["Sr", "8g", 0, 0.25, 0.5315], ["Sr", "8h", 0.25, 0, 0.1212], ["Ga", "8h", 0.25, 0, 0.3702], ["F", "16i", 0.0433, 0.0866, 0.8709], ["F", "16i", 0.1439, 0.082, 0.4648], ["F", "16i", 0.1661, 0.0871, 0.2744], ["F", "16i", 0.1879, 0.1984, 0.1032]]}}, "notes_on_the_results": {"notes": ["Through its 8 F, Sr1 shares edges with 6 Sr, and corners with 4 Sr and 4 Ga. Through its 8 F, Sr2 shares faces with 2 Sr, edges with 3 Sr, and corners with 4 Sr and 4 Ga. Through its 8 F, Sr3 shares faces with 2 Sr, edges with 2 Sr and 2 Ga, and corners with 2 Sr and 2 Ga. Through its 6 F, Ga shares edges with 2 Sr, and corners with 8 Sr.", "The relaxed crystal is itself among the listed phases, one built by analogy with a form of Sr₅Al₂F₁₆.", "No moments survive from a start with parallel spins.", "The band gap is direct, at Γ."]}, "run_times": {"relaxation_and_ground_state": ["The learned potential PET-MAD, first guess at the structure, which DFT may not use (46 atoms): 13 s on 4 vCPUs (AMD EPYC).", "r²SCAN single point, 2 runs (46 atoms): 20 s (18 k-points, spin-polarised) and 20 s (75 k-points) on 16 vCPUs (AMD EPYC).", "r²SCAN relaxation (46 atoms, 18 k-points, 4 steps): 16 s on 16 vCPUs (AMD EPYC).", "r²SCAN single point with band energies, 2 runs (46 atoms, 18 k-points): 12 s (bands at 5 k-points) and 36 s (bands at 46 k-points) on 16 vCPUs (AMD EPYC).", "Together these used 29 vCPU-minutes."]}}